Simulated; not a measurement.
{"formula": "In3AlO6", "space_group": "R-3", "property": "surface energy and band edges", "of": {"face": "(1 1 -2 0)", "terminations": ["O, with 2 In at 0.57 Å beneath it as cut", "O, with In at 0.13 Å and 2 O at 0.55 Å beneath it as cut"]}, "method": {"name": "r²SCAN on a slab", "program": "dft"}, "notes": ["The cut parts a slightly buckled plane of atoms, and a face that ends in the whole plane can have very different values.", "The cut breaks 16.8 In–O (2.14 to 2.26 Å) and 1.9 Al–O (1.94 Å) bonds per nm², for the two new faces together.", "The slab's two sides differ, so its energy and stress are their means, and any pair of numbers is in the order of the terminations.", "The slab is bare and stoichiometric. A learned potential (PET-OMat) chose its cut.", "The remaining notes are on the crystal's structure and ground state.", "The gap of an oxide of Zn, Cd, In or tetravalent Sn in r²SCAN is often half the real one."], "caution": "Some of these results are doubtful; see the notes after them.", "values": {"mean_surface_energy_J_per_m2": null, "ionisation_energy_eV": null, "electron_affinity_eV": null}, "structure": {"cell": {"a": 8.851, "c": 10.459}, "sites": [["In", "18f", 0.0422, 0.267, 0.2066], ["Al", "3a", 0, 0, 0], ["Al", "3b", 0, 0, 0.5], ["O", "18f", 0.0246, 0.1979, 0.4031], ["O", "18f", 0.0265, 0.1829, 0.8877]], "relaxed_in": "r²SCAN", "starting_structure": "a calculated one from the Alexandria database", "slab": {"atoms": 100, "thickness_A": 22.1, "surface_cell": {"a": 6.19, "b": 8.64, "gamma": 91.9}}}, "ground_state": {"method": "r²SCAN", "program": "dft", "energy_above_hull_meV_per_atom": 25, "magnetic_order": "none"}, "notes_on_the_results": {"notes": ["As cut, the slab has an electric field inside, from a polar cut or from charge that passes between its sides, and it wasn't relaxed. Another termination of this face needn't have one. Such a field tilts a slab's levels, and makes its energy depend on its thickness. So its figures are unreliable, and none is given as a value."], "on_the_method": {"known_error": "None applies, since it gives no value."}}, "run_times": {"this_property": ["The learned potential PET-OMat, first guess at the structure, which DFT may not use (20 atoms): 10 s on 4 vCPUs (AMD EPYC).", "The learned potential PET-OMat, screening and relaxations of candidate slabs, 5 runs: from 2.4 min (at most 200 atoms, 1 face) to 6.0 min (at most 128 atoms, 13 faces) on 16 vCPUs, summing to 19 min.", "r²SCAN relaxation in a fixed cell, 7 runs (cell with vacuum): from 39 s (120 atoms, 3 k-points, 5 steps) to 13 min (200 atoms, 18 k-points, 6 steps) on 16 vCPUs (AMD EPYC), summing to 26 min.", "r²SCAN single point, 24 runs: from 10 s (40 atoms, 36 k-points) to 18 min (200 atoms, 36 k-points, cell with vacuum) on 16 vCPUs (AMD EPYC), summing to 84 min.", "r²SCAN single point, 3 runs (20 atoms): from 10 s (4×4×4 k-mesh) to 16 s (72 k-points) on 4 vCPUs (AMD EPYC), summing to 41 s.", "r²SCAN single point with band energies, 3 runs (cell with vacuum): from 3.1 min (180 atoms, 8 k-points, bands at 11 k-points) to 20 min (200 atoms, 36 k-points, bands at 17 k-points) on 16 vCPUs (AMD EPYC), summing to 27 min.", "r²SCAN single point with band energies, 2 runs (20 atoms, bands at 1 k-point): 7 s (32 k-points) and 8 s (54 k-points) on 4 vCPUs (AMD EPYC).", "HSE06 single point with band energies (20 atoms, 54 k-points, bands at 2 k-points): 59 s on 16 vCPUs (Intel Xeon).", "HSE06 single point, 2 runs (120 atoms, cell with vacuum): 62 min (2 k-points) and 2.3 h (8 k-points) on 32 vCPUs.", "HSE06 single point (80 atoms, 4 k-points, cell with vacuum): 52 min on 16 vCPUs (AMD EPYC).", "Together these used 163 vCPU-hours.", "These runs were for 5 cuts of its faces together."]}}